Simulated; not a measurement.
{"formula": "Ag2FeSnS4", "space_group": "I-42m", "property": "quasiparticle band gap", "method": {"name": "G₀W₀ from r²SCAN, without phonons or spin–orbit coupling, but for the values that name the coupling", "program": "VASP 6.6.1", "known_error": "In our tests on 16 magnetic insulators of 3d metals, G₀W₀ from r²SCAN missed the measured gap, mostly an optical one, by 0.35 eV on average and by 1.1 at worst, and was usually too narrow."}, "notes": ["Whether the gap is direct is judged in the zone of the magnetic cell, which is twice as large as the crystal's primitive cell and folds its bands.", "VASP gives the quasiparticle levels, in the ground state's magnetic order, and our own scripts extrapolate them in k-points and basis and interpolate them between k-points.", "The remaining notes are on the crystal's structure and ground state.", "r²SCAN can choose the wrong magnetic order, or give one to a crystal that really has none."], "structure": {"cell": {"a": 5.542, "c": 11.906}, "sites": [["Ag", "4d", 0, 0.5, 0.25], ["Fe", "2a", 0, 0, 0], ["Sn", "2b", 0, 0, 0.5], ["S", "8i", 0.2407, 0.2407, 0.1139]], "relaxed_in": "r²SCAN", "starting_structure": "a calculated one from the Materials Project"}, "values": {"band_gap_eV": 0.64, "gap_type": "indirect", "least_direct_gap_eV": 0.84, "numerical_error_eV": 0.17, "band_gap_with_spin_orbit_eV": 0.59, "band_gap_in_r²SCAN_eV": 0.69, "quasiparticle_weight_at_valence_top": 0.61, "quasiparticle_weight_at_conduction_bottom": 0.73}, "ground_state": {"method": "r²SCAN", "program": "our DFT code", "energy_above_hull_meV_per_atom": 26, "band_gap_eV": 0.68, "band_gap_with_spin_orbit_eV": 0.67, "magnetic_order": "antiferromagnetic"}, "notes_on_the_results": {"notes": ["By their charge within the atoms' spheres, the states at the top are 73% Fe d, and those at the bottom 19% Fe d and 15% S s. At the k-points that were calculated, the lowest empty level with 35% or more of its charge in d orbitals lies 0.41 eV above the bottom. It has 38% in them, with most on Fe. In r²SCAN that margin is 0.12 eV. In these runs r²SCAN's own gap is 0.69 eV. The electrons' permittivity ε∞, in the RPA on r²SCAN's orbitals, is 8.5 on the finest mesh, and 9.7 on the one before. The quasiparticles' weights Z are 0.61 at the top and 0.73 at the bottom.", "Convergence: meshes of 3 and 8 k-points, with the screening and the empty bands cut off at 100 eV, put the two edge states 0.50 eV apart. Extrapolating the mesh changes that by +0.01 eV, and extrapolating the basis by +0.12 eV. These steps are numerical, and only their sum is G₀W₀'s gap. The basis's effect was found on a coarse mesh, in the chemical cell with parallel spins, with cutoffs of up to 320 eV, and carried to these states by a fit on their orbitals. The gap's numerical error is about ±0.17 eV, mostly from the basis.", "With spin–orbit coupling and the spins along c, the gap is 0.59 eV and the lowest empty d level lies 0.41 eV above the bottom. The shifts are those of like states in self-consistent r²SCAN+U, at the edges' k-points and others near them in energy. That run has a U of 4 eV, starts from the collinear filling of the d orbitals, and tries no other."]}, "run_times": {"this_property": ["Our DFT code, r²SCAN single point with band energies (16 atoms, 128 k-points, bands at 1 k-point, spin-polarised): 32 s on 16 vCPUs (Intel Xeon)."]}}